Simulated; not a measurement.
{"formula": "Ca6Bi3P", "space_group": "C2/m", "property": "spin–orbit splittings at the band edges", "method": {"name": "r²SCAN with spin–orbit coupling", "program": "dft", "known_error": "In our tests on 11 semiconductors with no atom heavier than tellurium, r²SCAN's split-off energies were typically 5% under the measured ones (in Carrier and Wei, arXiv:cond-mat/0403409), while its gaps are usually too narrow, and its spin splittings have had only one test against measurement (Sakano et al., arXiv:1205.3005)."}, "notes": ["The bands, and so the gap, were made self-consistent with spin–orbit coupling, with no atom moved.", "The crystal has an inversion, which with time reversal keeps every level twofold, so no band's spins are split.", "The remaining notes are on the crystal's structure and ground state.", "Without spin–orbit coupling, the gap in r²SCAN+rVV10 of a compound of Pb, Bi or Po can be far wider than the real one, as it is in PbTe and Bi₂Te₃.", "With spin–orbit coupling a gap in r²SCAN+rVV10 is usually too narrow, so it needn't be nearer the real one than the gap without."], "values": {"r²SCAN_gap_without_the_coupling_eV": 1.25, "r²SCAN_gap_with_the_coupling_eV": 0.89, "valence_top_at": "Γ", "conduction_bottom_at": "Γ", "valence_spin_splitting_meV": 0, "valence_spin_splitting_coefficient_α_eV_Å": 0, "conduction_spin_splitting_meV": 0, "conduction_spin_splitting_coefficient_α_eV_Å": 0}, "structure": {"cell": {"a": 13.547, "b": 7.699, "c": 7.938, "beta": 123.04}, "sites": [["Ca", "4i", 0.2648, 0, 0.1439], ["Ca", "8j", 0.0772, 0.2543, 0.3416], ["Bi", "2a", 0, 0, 0], ["Bi", "4i", 0.2449, 0, 0.7258], ["P", "2d", 0, 0.5, 0.5]], "relaxed_in": "r²SCAN+rVV10", "starting_structure": "a calculated one from the Alexandria database"}, "ground_state": {"method": "r²SCAN+rVV10", "program": "dft", "energy_above_hull_meV_per_atom": 111, "magnetic_order": "none"}, "notes_on_the_results": {"notes": ["Without the coupling, the valence edge at Γ has three levels within 150 meV. With it, the second pair of levels there lies 44 meV lower than the first, and the third 1.05 eV lower. The closest fit to one threefold level has a split-off energy of 1.02 eV. That doesn't count as a value, since without the coupling another level lies 822 meV lower, and the coupling here may be strong enough to mingle the two.", "Without the coupling, the conduction edge isn't a threefold level that lies clear of the other bands, so it gets no split-off energy."]}, "run_times": {"this_property": ["r²SCAN single point, 2 runs (10 atoms): 7 s (3×3×3 k-mesh) and 17 s (120 k-points) on 4 vCPUs (AMD EPYC).", "r²SCAN single point with band energies (10 atoms, 3×3×3 k-mesh, bands at 80 k-points): 12 s on 16 vCPUs (AMD EPYC).", "r²SCAN single point with band energies, 2 runs (10 atoms, 3×3×3 k-mesh): 14 s (bands at 17 k-points) and 23 s (bands at 40 k-points) on 4 vCPUs (AMD EPYC).", "r²SCAN+SOC single point with band energies (10 atoms, 3×3×3 k-mesh, with a search for the band edges over many further k-points): 11 s on 16 vCPUs (AMD EPYC).", "Together these used 10 vCPU-minutes."]}}